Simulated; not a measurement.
{"formula": "C8H14O2N2", "space_group": "P-1", "property": "effective masses", "method": {"name": "r²SCAN+rVV10 without spin–orbit coupling or phonons, as the bare bands' conductivity masses, averaged over each edge's carriers at 300 K", "program": "The DFT code and BoltzTraP2 26.3.1", "known_error": "We have no test on crystals of molecules or on bands as narrow as its electrons', whose masses depend strongly on the functional, and whose real carriers often hop as small polarons."}, "notes": ["A carrier's mass is the harmonic mean over directions.", "The distance to the next band is the least at one k-point, among the states within 0.1 eV of the edge.", "Values are capped at 50 mₑ. A heavier mass is only rough, and the interpolation's noise can make it far too light.", "Coordinates of k are in the reciprocal axes of the conventional cell.", "The remaining notes are on the crystal's structure and ground state.", "In a crystal of molecules, the gap in r²SCAN+rVV10 was typically 35 to 45% narrower than by G₀W₀ in our tests."], "structure": {"cell": {"a": 5.427, "b": 5.657, "c": 7.88, "alpha": 93.69, "beta": 107.52, "gamma": 113.83}, "sites": [["C", "2i", 0.0298, 0.161, 0.2556], ["C", "2i", 0.0791, 0.6478, 0.6873], ["C", "2i", 0.1721, 0.6252, 0.3937], ["C", "2i", 0.3028, 0.6286, 0.8521], ["H", "2i", 0.1111, 0.2184, 0.1466], ["H", "2i", 0.1476, 1.0385, 0.7931], ["H", "2i", 0.2015, 0.1592, 0.3706], ["H", "2i", 0.213, 0.5668, 0.9571], ["H", "2i", 0.3797, 0.4912, 0.8112], ["H", "2i", 0.3878, 0.9369, 0.6059], ["H", "2i", 0.4872, 0.8235, 0.9088], ["O", "2i", 0.3232, 0.7288, 0.303], ["N", "2i", 0.2181, 0.7494, 0.5575]], "relaxed_in": "r²SCAN+rVV10", "starting_structure": "a measured one from the Crystallography Open Database"}, "values": {"electron_mass_mₑ": 5.6, "electron_masses_by_direction_mₑ": {"at 9° from [110]": 2.6, "at 15° from c": 9.7, "at 19° from [1−10]": 19}, "electron_density_of_states_mass_mₑ": 7.2, "effective_density_of_conduction_states_at_300_K_per_cm3": 4.8e+20, "conduction_bottom_at": "Γ", "distance_to_the_next_conduction_band_eV": 0.41, "hole_mass_mₑ": 1.6, "hole_masses_by_direction_mₑ": {"at 5° from [110]": 0.61, "at 11° from the normal to the ab plane": 4.0, "at 10° from [1−10]": "over 50"}, "hole_density_of_states_mass_mₑ": 4.9, "effective_density_of_valence_states_at_300_K_per_cm3": 2.7e+20, "valence_top_at": "zone-boundary point k = (0.5, 0, 0)", "distance_to_the_next_valence_band_eV": 0.29}, "ground_state": {"method": "r²SCAN+rVV10", "program": "dft", "energy_above_hull_meV_per_atom": 93, "magnetic_order": "none"}, "notes_on_the_results": {"notes": ["Holes, whose edge lies at the zone-boundary point k = (0.5, 0, 0): 0.61 mₑ at 5° from [110], 4.00 at 11° from the normal to the ab plane and 200 at 10° from [1−10], with a harmonic mean of 1.58. Their density-of-states mass, with all bands and valleys, is 4.90 mₑ. At the edge's own wavevector, the next band lies 0.49 eV lower. Among the states within 0.1 eV of the edge, that vertical distance falls to about 0.29 eV.", "The remaining notes are on the crystal's structure and ground state.", "Its volume ends 8% smaller than in the measured structure from which it began. The calculation leaves out thermal and zero-point expansion."]}, "run_times": {"this_property": ["r²SCAN+rVV10 single point with band energies, 5 runs (26 atoms, 60 k-points): from 5 s (bands at 269 k-points) to 20 s (bands at 320 k-points) on 16 vCPUs, summing to 52 s.", "BoltzTraP2, band interpolation and Boltzmann transport (26 atoms, 4 bands, 670 irreducible k-points): 9 s on 4 vCPUs (Intel Xeon).", "Together these used 14 vCPU-minutes."]}}